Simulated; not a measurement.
{"formula": "MgZnO2", "space_group": "Pmc2_1", "property": "a dopant's or impurity's charge states, levels and formation energy", "of": {"defect": "La on Mg's site"}, "series": ["Guests on Mg's site in MgZnO2 (Pmc2_1)", "La on Mg's site in different crystals"], "results": {"r²SCAN": {"method": {"name": "r²SCAN supercell at one k-point, searched from several starting structures in PBEsol, corrected for its size, and set against HSE06's band edges, with the energies of the states that are stable or nearly so from a larger supercell of 160 atoms", "program": "VASP 6.6.1 for the supercells and the alignment of the band edges, and our DFT code for the host's permittivities, gap in HSE06 and competing phases, with our own scripts for the search, the relaxations and the size correction", "known_error": "As it's run here, 16 levels of single donors were 0.12 eV from measured ones on average, or 39% of their mean depth. It gave no value for 4 more, which may be the harder ones. The tests of the method as it's run here weren't blind: the calculation, and our rules for which values count, were refined after results on those cases had been seen, though nothing was fitted to them. With earlier builds and no larger supercell, a blind test missed our pass mark on 20 donors, whose depths were 0.15 eV from measured ones on average (75% of the mean depth). Formation energies were checked only for 8 interstitial 3d metals in Si, and were 0.43 eV (16%) from measured ones on average, and mostly too low.", "formation_energies": "They are VASP's, all lowered by 0.06 eV, which is our DFT code's difference from it on single points at a charge of +1, each with its own elements. That is because VASP's PAW files here are lighter."}, "values": {"host_band_gap_in_HSE06_eV": 3.87, "stable_charges": [1, 0], "further_charges_may_be_stable": true, "transition_levels": [{"charges": "+1/0", "rests_on": "a hydrogen-like model with r²SCAN's band mass", "above_valence_band_eV": 3.78, "below_conduction_band_eV": 0.08, "kind": "shallow donor"}], "formation_energy_with_fermi_level_at_valence_band_top_eV": {"+1": -1.91, "0": 1.87}, "formation_energy_with_fermi_level_in_mid_gap_eV": 0.03, "growth_for_these_energies": {"favours_the_defect": "most", "chemical_potentials_from_elements_at_0_K_eV": {"La": -4.26, "Mg": -2.66}, "in_equilibrium_with": ["the phases into which the crystal would decompose, in its place", "elemental Zn", "solid ZnO from the Materials Project", "solid MgO from the Materials Project", "solid La₂O₃ from the Materials Project"]}}, "bader_charges": {"method": "Bader's partition of r²SCAN's density in our DFT code, on VASP's structures and spins, in units of e. They are usually much smaller than formal charges.", "by_the_cell's_charge": {"+1": {"guest": 2.05, "atom_that_it_replaces": 1.74, "nearest_neighbours": [{"element": "O", "count": 4, "mean_charge": -1.4, "in_the_perfect_crystal": -1.5}]}}}, "second_code": {"method": "Our DFT code repeated the stable states in r²SCAN as single points on VASP's structures and spins, with its own PAW files and its own energies of the elements. It then searched each for a lower electronic state, with the spin free and the atoms held. The structures, the band edges, any change in a larger supercell and any hydrogen-like estimate are taken from the first calculation, so those aren't checked.", "formation_energy_from_the_elements_in_mid_gap": {"VASP_eV": -1.51, "dft_eV": -1.57, "difference_as_percent": -3.8}, "search_by_charge": {"+1": "It found no state more than 0.05 eV lower."}}}, "HSE06": {"method": {"name": "HSE06 supercell at one k-point, with the atoms relaxed from where r²SCAN left them after a search in PBEsol, and corrected for its size, with r²SCAN's changes of energy in a larger supercell of 160 atoms", "program": "Our DFT code, after the semilocal runs in VASP 6.6.1, with our own scripts for the search, the relaxations and the size correction", "known_error": "As it's run here, 19 levels of single donors were 0.10 eV from measured ones on average, or 32% of their mean depth. It gave no value for 1 more, which may be the harder ones. The tests of the method as it's run here weren't blind: the calculation, and our rules for which values count, were refined after results on those cases had been seen, though nothing was fitted to them. With an earlier build of VASP, no larger supercell and the atoms held, a blind test missed our pass mark on 20 donors, whose depths were 0.13 eV from measured ones on average (59% of the mean depth)."}, "values": {"host_band_gap_eV": 3.87, "stable_charges": [1, 0], "further_charges_may_be_stable": true, "transition_levels": [{"charges": "+1/0", "rests_on": "a hydrogen-like model with r²SCAN's band mass", "above_valence_band_eV": 3.78, "below_conduction_band_eV": 0.08, "kind": "shallow donor"}]}, "second_code": {"method": "For a random sample, VASP repeated this study in HSE06 with its own PAW files, from the same structures of r²SCAN's, which it relaxed. It shares the host's gap, the step from the supercell's k-point to the valence-band top, the permittivity and r²SCAN's changes in a larger supercell. It tried only the spins that r²SCAN had, and made no search for a lower state.", "formation_energy_from_the_elements_in_mid_gap": {"dft_eV": -1.54, "VASP_eV": -1.51, "difference_as_percent": 1.6}, "result": "Neither code has a settled deep level."}}, "DD-RSH-CAM": {"method": {"name": "DD-RSH-CAM supercell at one k-point, with the atoms relaxed from where r²SCAN left them after a search in PBEsol, and corrected for its size, with r²SCAN's changes of energy in a larger supercell of 160 atoms", "program": "Our DFT code, after the semilocal runs in VASP 6.6.1, with our own scripts for the search, the relaxations and the size correction", "known_error": "As it's run here, 20 levels of single donors were 0.15 eV from measured ones on average, or 50% of their mean depth, and mostly too deep. The tests of the method as it's run here weren't blind: the calculation, and our rules for which values count, were refined after results on those cases had been seen, though nothing was fitted to them. With an earlier build of VASP, no larger supercell and the atoms held, a blind test missed our pass mark on 17 donors, whose depths were 0.19 eV from measured ones on average (79% of the mean depth)."}, "values": {"host_band_gap_eV": 5.73, "stable_charges": [1, 0], "further_charges_may_be_stable": true, "transition_levels": [{"charges": "+1/0", "rests_on": "a hydrogen-like model with r²SCAN's band mass", "above_valence_band_eV": 5.65, "below_conduction_band_eV": 0.08, "kind": "shallow donor"}]}, "second_code": {"method": "For a random sample, VASP repeated this study in DD-RSH-CAM with its own PAW files, from the same structures of r²SCAN's, which it relaxed. It shares the host's gap, the step from the supercell's k-point to the valence-band top, the permittivity and r²SCAN's changes in a larger supercell. It tried only the spins that r²SCAN had, and made no search for a lower state.", "result": "Neither code has a settled deep level."}}}, "agreement": "The functionals r²SCAN, HSE06 and DD-RSH-CAM agree that this defect can turn positive (a donor level), and that it is stable at a charge of +1 and 0. A level counts here however deep it is, and needn't dope the crystal. Further charges may be stable in each. The one level that can be compared is (+1/0): r²SCAN, HSE06 and DD-RSH-CAM make it shallow by the same hydrogen-like model, and differ by 1% of the gap. These results aren't independent: the hybrids start from r²SCAN's structures and spins, or from each other's, and try no other charge, and r²SCAN takes HSE06's band edges.", "formation_energy_from_the_elements_in_mid_gap": {"about": "The guest comes from its element at 0 K, and any atom that it replaces returns to its own, so no compound limits their chemical potentials. The Fermi level is in the middle of HSE06's gap, and each method has its own lowest charge there. The elements have r²SCAN's structures and magnetic orders in each method, but for weak moments and moves worth under 0.05 eV, and any change that r²SCAN found in a larger supercell is added in each. Unless it's noted otherwise, the r²SCAN and rev-vdW-DF2 values are VASP's, shifted by our DFT code's difference from it on single points in r²SCAN. The HSE06 value comes from the same code and supercells as its levels, with no dispersion forces. The rev-vdW-DF2 value comes from single points in VASP on r²SCAN's structures and spins, at each charge within 0.5 eV of the lowest in r²SCAN. HSE06's and rev-vdW-DF2's formation energies haven't been checked against measurements. HSE06's value rests on elemental La, and a hybrid is poorly suited to a metal with partly filled d bands.", "r²SCAN": {"program": "VASP, shifted towards our DFT code", "charge": 1, "energy_eV": -1.57}, "HSE06": {"program": "our DFT code", "charge": 1, "energy_eV": -1.54, "by_charge_with_fermi_level_at_valence_band_top_eV": {"+1": -3.47}}, "rev-vdW-DF2": {"program": "VASP, shifted towards our DFT code", "charge": 1, "energy_eV": -1.29}, "agreement": {"on_the_sign": "they agree", "spread_eV": 0.28, "spread_as_percent_of_the_mean_size": 19}}, "explaining_quantities": {"about": "These are for the first supercell, and the charges that came out stable, except those whose energy is only an estimate. Each functional relaxes from the last one's structure, and stops once it's predicted to gain under 8 meV more (16 in r²SCAN, after its first step), so distances may be a few hundredths of an Å off its own minimum, or still the last one's. One k-point can split bonds that should be equal, by as much as 6% for a soft centre in a narrow gap, and so a splitting of that size doesn't show a real distortion. A guest's move off its site may be false too. Orbitals are Kohn–Sham ones at the supercell's one k-point, which misses the band edges, and count from that functional's own valence-band top with no correction for the cell's charge, so they aren't transition levels. The nearest atoms needn't all be bonded.", "host_band_edges_on_r²SCAN's_structure_with_the_mean_potentials_aligned": {"r²SCAN": {"valence_band_top_eV": 0.0, "conduction_band_bottom_eV": 2.66}, "HSE06": {"valence_band_top_eV": -0.92, "conduction_band_bottom_eV": 2.95}}, "host_static_permittivity_in_r²SCAN_principal_values": [6.5, 6.9, 7.7], "r²SCAN": {"moments_and_shares": "within VASP's atomic spheres", "nearest_atoms_of_the_replaced_atom_Å": {"O": [1.96, 1.96, 1.97, 1.97]}, "by_charge": {"+1": {"nearest_atoms_Å": {"O": [2.24, 2.24, 2.26, 2.31]}, "guest_off_its_site_Å": 0.03, "largest_move_of_a_host_atom_Å": 0.3, "the_cell's_moment_μB": 0, "highest_filled_orbital": {"eV": -0.1, "percent_on_the_guest": 0}, "lowest_empty_orbital": {"eV": 3.45, "percent_on_the_guest": 3}}}}, "HSE06": {"moments_and_shares": "Hirshfeld's and Voronoi's, in our DFT code", "nearest_atoms_of_the_replaced_atom_Å": {"O": [1.96, 1.96, 1.97, 1.98]}, "by_charge": {"+1": {"nearest_atoms_Å": {"O": [2.24, 2.24, 2.25, 2.29]}, "guest_off_its_site_Å": 0.03, "largest_move_of_a_host_atom_Å": 0.29, "the_cell's_moment_μB": 0, "highest_filled_orbital": {"eV": -0.1, "percent_on_the_guest": 0}, "lowest_empty_orbital": {"eV": 4.69, "percent_on_the_guest": 2}}}}, "DD-RSH-CAM": {"moments_and_shares": "Hirshfeld's and Voronoi's, in our DFT code", "nearest_atoms_of_the_replaced_atom_Å": {"O": [1.96, 1.96, 1.96, 1.97]}, "by_charge": {"+1": {"nearest_atoms_Å": {"O": [2.23, 2.23, 2.24, 2.29]}, "guest_off_its_site_Å": 0.04, "largest_move_of_a_host_atom_Å": 0.29, "the_cell's_moment_μB": 0, "highest_filled_orbital": {"eV": -0.15, "percent_on_the_guest": 0}, "lowest_empty_orbital": {"eV": 6.57, "percent_on_the_guest": 2}}}}}, "structure": {"host": {"relaxed_in": "r²SCAN", "relaxed_by": "our DFT code", "cell": {"a": 3.265, "b": 5.614, "c": 5.153}, "sites": [["Mg", "2a", 0, 0.1706, 0], ["Zn", "2b", 0.5, 0.333, 0.5002], ["O", "2a", 0, 0.1638, 0.6163], ["O", "2b", 0.5, 0.3324, 0.1146]], "starting_structure": "an ordered model of a disordered alloy, made by putting other elements into a structure from the Materials Project or the Crystallography Open Database and relaxing it with the learned potential PET-OMat"}, "defect_in_r²SCAN": {"supercell_vectors_Å": [[-6.529, 5.614, 5.153], [-6.529, 5.614, -5.153], [-6.529, -5.614, 5.153]], "the_16_nearest_atoms_from_the_guest_by_charge_Å": {"+1": [["O", 1.88, 1.04, 0.65], ["O", -1.88, 1.04, 0.65], ["O", 0.0, -2.15, 0.7], ["O", 0.0, -0.08, -2.3], ["O", 0.0, -0.05, 3.01], ["Zn", -1.71, 0.95, 2.64], ["Zn", 1.71, 0.95, 2.64], ["Zn", 1.68, 0.92, -2.74], ["Zn", -1.68, 0.92, -2.74], ["Zn", 1.71, 2.87, -0.05], ["Zn", -1.71, 2.88, -0.05], ["Mg", 0.0, -2.02, 2.67], ["Mg", -3.37, 0.0, -0.03], ["Mg", 3.37, 0.0, -0.03], ["Zn", -1.66, -2.94, -0.04], ["Zn", 1.67, -2.94, -0.04]]}}}, "notes": {"on all the methods": ["Charges from +1 to −1 were calculated, in a supercell of 64 atoms whose images lie 10.0 Å apart. There, at one mean-value k-point, away from Γ, VASP relaxed 16 defect structures with PBEsol, and then, with r²SCAN, the best at each charge that the defect held. A relaxation stops, often at its first step in the second functional, once it is predicted to gain under 4 meV more in the first or 8 meV in the second (16 after its first step), and that gain is counted. One that runs out of steps may have up to 50 meV left. The size correction (after Kumagai and Oba) uses a static permittivity of 6.5 to 7.7 by axis. Of the structures in PBEsol, 4 began from random distortions, at a charge of +1. Where PBEsol left other forms near the best there, the lowest few were relaxed in r²SCAN too. That stage found no clearly lower state that is counted.", "Only the nearest neighbours are listed, so longer bonds may be left out.", "Every value leaves out spin–orbit coupling, which in r²SCAN hardly changes the host's gap.", "The host was relaxed with its symmetry kept. On a coarser k-mesh that both codes took, VASP's gap with the supercell's PAW files differs from our DFT code's in HSE06 by −0.040 eV (−1.0%), and in DD-RSH-CAM by −0.059 eV (−1.0%). The conduction-band bottom is set by our DFT code's gap, so depths below it from VASP's cells would change by as much against VASP's own.", "DD-RSH-CAM's share of exact exchange comes from the electronic permittivity in r²SCAN, and wasn't made self-consistent. Fitted to the screening in the random-phase approximation on r²SCAN's bands, its inverse range is 1.39 Å⁻¹.", "The search can still miss a lower structure. In 91 settled defects of a random sample, twelve further random starting structures at each charge that they held lowered the least energy at some Fermi level by over 0.1 eV in 11, in r²SCAN's first supercell. The median of those falls was 0.4 eV (17% of the gap), and the largest 1.9 eV. Counting unstable charges too, 27 of 424 states fell by over 0.1 eV. This record's values include no such further random structures.", "To scale any error here, 0.1 eV is 2.6% of this crystal's gap in HSE06. The tests and other runs of ours that the methods' notes cite mostly used earlier builds of the programs."], "on r²SCAN": ["Aligned by the mean electrostatic potential, HSE06's valence-band top lies 0.92 eV below r²SCAN's, and its conduction-band bottom 0.29 eV above r²SCAN's, whose gap is 2.66 eV with the supercell's settings. Unless it is said below, a deep level stays put while those edges move, so its depth changes by that edge's shift.", "With r²SCAN, VASP also relaxed the states that are stable or nearly so in a larger supercell, of 160 atoms whose images lie 13.1 Å apart, and corrected them likewise. That changed their energies by −0.02 eV at +1. The results include those changes, while the structures are the first cell's. Any other charge takes the change of the nearest one that was repeated. Counting from the valence-band top, the first cell alone gave (+1/0) shallow, about 0.084 eV from the conduction-band bottom by a hydrogen-like model.", "The level (+1/0) is shallow: no deeper state of its electron was found by a search that began in PBEsol, and a hydrogen-like model with a calculated band mass of 0.3 free-electron masses binds it by roughly 0.084 eV.", "At a charge of +1, it has 4 O at 2.24 to 2.31 Å, where Mg had 4 O at 1.97 Å.", "These energies put the crystal 51 meV per atom above its competing phases of other formulas, so it is taken as level with them, which narrows the chemical potentials' range or fixes them.", "Where La has a partly filled d or f shell, its levels are less sure, since r²SCAN misplaces such a shell. At a charge of −1 the extra electrons spread widely from each of the search's usual starting structures that settled in PBEsol, whose conduction band lies too low. So four distorted starting structures were relaxed again at a k-point where that band lies 1.02 eV higher. None gave a settled structure with those electrons localised in the gap. A DX centre isn't ruled out.", "O₂ is taken as no richer than at 1000 K and 1 bar, and all else is at 0 K. With the Fermi level less than 1.91 eV above the valence-band top its energy is below zero, so it would form until it had pushed the Fermi level back. No growth is in equilibrium with so unstable a crystal. ", "The supercell's shape and volume were held, and the strain around this La reaches its images, so the formation energies may be too high or too low.", "HSE06 often makes so wide a gap too narrow, by a few tenths of an eV or, in the widest, by over 2 eV, so levels may lie further from one edge or both than is given, and one just inside the true gap may be missed. The edges' error also passes into the formation energies of charged states, and of those with a shallow or localised carrier.", "The chemical potentials rest on energies at 0 K in r²SCAN, by our DFT code, of the elements, the host and any competing phases, each relaxed within its symmetry and searched for lower magnetic states in small cells. Those phases were picked from lists of known and predicted crystals by earlier calculations and learned potentials' estimates, so one may have been missed. Unmeasured cells that seem to be only the host with a little of the guest weren't counted."], "on HSE06": ["Our DFT code then relaxed the perfect cell and two of the defect's structures in HSE06, on the same lattice. The perfect cell's atoms moved by up to 0.01 Å, which gained 0.01 eV, and the defect's structures were given the same moves beforehand. The valence-band top and the gap of 3.87 eV are HSE06's by our DFT code for the crystal's own cell, whose atoms were relaxed likewise, but on a k-mesh and with its symmetry kept. That hardly changed the gap.", "At each structure's end our DFT code searched for a lower electronic state, with the net spin free. The atoms were held in that search, so it can miss a state that is lower only once they have moved. For the states that count it found none more than 0.03 eV lower.", "With r²SCAN, VASP also relaxed the states that are stable or nearly so in a larger supercell, of 160 atoms whose images lie 13.1 Å apart, and corrected them likewise. That changed their energies by −0.02 eV at +1. HSE06 wasn't run in that cell, and its energies at those charges are given the same changes. Any other charge takes the change of the nearest one that was repeated.", "As the Fermi level rises through the gap, the defect's charge goes from +1 to 0. (+1/0) is shallow: no deeper state of its electron was found, and a hydrogen-like model with a calculated band mass of 0.3 free-electron masses binds it by roughly 0.084 eV. No negative state was found to be stable in the gap.", "Counting from the valence-band top, the study from r²SCAN's energies, in the same gap, has (+1/0) shallow, about 0.084 eV from the conduction-band bottom by a hydrogen-like model.", "At a charge of +1, it has 4 O at 2.24 to 2.29 Å, where Mg had 4 O at 1.97 Å.", "In HSE06 some of the charge is in a band at a charge of 0, so that state is left out.", "The defect's own relaxation in HSE06 gained 0.01 eV at +1.", "Where La has a partly filled d or f shell, its levels are less sure, since its starting structures and spins come from semilocal functionals, and a hybrid too can misplace such a shell. At a charge of −1 the extra electrons spread widely from each of the search's usual starting structures that settled in PBEsol, whose conduction band lies too low. So four distorted starting structures were relaxed again at a k-point where that band lies 1.02 eV higher. None gave a settled structure with those electrons localised in the gap. A DX centre isn't ruled out.", "These further numbers aren't settled. A state at a charge of 0 isn't counted, since some of the charge is in a band. If it is counted, then by HSE06's own states, at +1 and 0, (+1/0) lies 0.42 eV inside the conduction band. The energy of so spread an electron depends on the cell. At its one k-point, the perfect crystal's lowest empty level lies 0.88 eV above the conduction-band bottom, and the electron gains up to 0.17 eV by exchange with itself.", "A shallow level's depth isn't the hybrid's own, since the model takes the mass and permittivity that the study in r²SCAN used. HSE06 often makes so wide a gap too narrow, by a few tenths of an eV or, in the widest, by over 2 eV, so levels may lie further from one edge or both than is given, and one just inside the true gap may be missed."], "on DD-RSH-CAM": ["Our DFT code then relaxed the perfect cell and two of the defect's structures in DD-RSH-CAM, on the same lattice. The perfect cell's atoms moved by up to 0.01 Å, which gained 0.01 eV, and the defect's structures were given the same moves beforehand. The valence-band top and the gap of 5.73 eV are DD-RSH-CAM's by our DFT code for the crystal's own cell, whose atoms were relaxed likewise, but on a k-mesh and with its symmetry kept. That widened the gap by 0.01 eV. DD-RSH-CAM's share of exact exchange falls from 100% at short range to 30% at long range, which is the inverse of the crystal's electronic permittivity, and is half way between at 0.3 Å.", "At each structure's end our DFT code searched for a lower electronic state, with the net spin free. The atoms were held in that search, so it can miss a state that is lower only once they have moved. For the states that count it found none more than 0.03 eV lower.", "With r²SCAN, VASP also relaxed the states that are stable or nearly so in a larger supercell, of 160 atoms whose images lie 13.1 Å apart, and corrected them likewise. That changed their energies by −0.02 eV at +1. DD-RSH-CAM wasn't run in that cell, and its energies at those charges are given the same changes. Any other charge takes the change of the nearest one that was repeated.", "As the Fermi level rises through the gap, the defect's charge goes from +1 to 0. (+1/0) is shallow: no deeper state of its electron was found, and a hydrogen-like model with a calculated band mass of 0.3 free-electron masses binds it by roughly 0.084 eV. No negative state was found to be stable in the gap.", "Counting from the valence-band top, the study from r²SCAN's energies, in HSE06's gap of 3.9 eV, has (+1/0) shallow, about 0.084 eV from the conduction-band bottom by a hydrogen-like model.", "At a charge of +1, it has 4 O at 2.23 to 2.29 Å, where Mg had 4 O at 1.97 Å.", "In DD-RSH-CAM some of the charge is in a band at a charge of 0, so that state is left out.", "The defect's own relaxation in DD-RSH-CAM gained 0.02 eV at +1.", "Where La has a partly filled d or f shell, its levels are less sure, since its starting structures and spins come from semilocal functionals, and a hybrid too can misplace such a shell. At a charge of −1 the extra electrons spread widely from each of the search's usual starting structures that settled in PBEsol, whose conduction band lies too low. So four distorted starting structures were relaxed again at a k-point where that band lies 1.02 eV higher. None gave a settled structure with those electrons localised in the gap. A DX centre isn't ruled out.", "These further numbers aren't settled. A state at a charge of 0 isn't counted, since some of the charge is in a band. If it is counted, then by DD-RSH-CAM's own states, at +1 and 0, (+1/0) lies 0.02 eV inside the conduction band. The energy of so spread an electron depends on the cell. At its one k-point, the perfect crystal's lowest empty level lies 0.90 eV above the conduction-band bottom, and the electron gains up to 0.57 eV by exchange with itself.", "A shallow level's depth isn't the hybrid's own, since the model takes the mass and permittivity that the study in r²SCAN used. In our tests on oxides of Zn, Cd or main-group metals, DD-RSH-CAM's gap was usually wider than the measured one, in nine of them by 0.7 eV on average. So this gap may be too wide, and levels may lie nearer one edge or both than is given."]}, "run_times": ["HSE06 single point, with a search for lower states, in our DFT code (64 atoms): 159 s on 8 vCPUs (AMD EPYC).", "HSE06 relaxation, with a search for lower states, in our DFT code, 3 runs (64 atoms): 133 to 664 s each on 8 vCPUs (AMD EPYC, Intel Xeon).", "HSE06 band edges of the host in our DFT code (8 atoms): 12 s on 16 vCPUs (AMD EPYC).", "HSE06 relaxation of the host's own cell in our DFT code (8 atoms): 16 s on 8 vCPUs (AMD EPYC).", "HSE06 band edges of the host in our DFT code (8 atoms): 24 s on 8 vCPUs (AMD EPYC).", "DD-RSH-CAM single point, with a search for lower states, in our DFT code (64 atoms): 240 s on 8 vCPUs (AMD EPYC).", "DD-RSH-CAM relaxation, with a search for lower states, in our DFT code, 3 runs (64 atoms): 191 to 1,792 s each on 8 vCPUs (AMD EPYC, Intel Xeon).", "DD-RSH-CAM band edges of the host in our DFT code (8 atoms): 14 s on 16 vCPUs (AMD EPYC).", "DD-RSH-CAM relaxation of the host's own cell in our DFT code (8 atoms): 81 s on 8 vCPUs (Intel Xeon).", "DD-RSH-CAM band edges of the host in our DFT code (8 atoms): 54 s on 8 vCPUs (Intel Xeon).", "HSE06 single point of a reference in our DFT code, 2 runs (2 to 4 atoms): 24 to 67 s each on 8 vCPUs (AMD EPYC).", "r²SCAN single point, with a search for lower states, in our DFT code, 2 runs (64 atoms): 29 to 31 s each on 8 vCPUs (AMD EPYC).", "r²SCAN single point of a reference in our DFT code, 2 runs (2 to 4 atoms): 4 to 5 s each on 8 vCPUs (AMD EPYC)."]}